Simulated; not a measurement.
{"formula": "CrB2", "space_group": "P6/mmm", "property": "the elastic constants, and the bulk, shear and Young's moduli", "method": {"name": "small strains, starting from the crystal as relaxed in AM05", "program": "VASP 6.6.1", "run_in": "AM05", "as_run": ["VASP strained the relaxed crystal, in AM05."], "in_general": "The cell is strained slightly along each independent direction, its atoms are relaxed, and the elastic constants are read from the stresses, in the ground state's own method and magnetic order. The moduli are Hill's means for a dense polycrystal at 0 K. They say how a perfect crystal gives at first, and nothing of when it yields or breaks. Our DFT code, VASP or ABINIT gives the forces and stresses, and our own scripts fit the constants to them. Outside our DFT code they also relax the atoms, and they correct VASP's stress for its cutoff."}, "notes": ["VASP strained the relaxed crystal, in AM05."], "values": {"bulk_modulus_in_GPa": 280, "shear_modulus_in_GPa": 173, "Young's_modulus_in_GPa": 430}, "structure": {"cell": {"a": 2.982, "c": 2.86}, "sites": [["Cr", "1a", 0, 0, 0], ["B", "2d", "1/3", "2/3", 0.5]], "relaxed_in": "AM05", "starting_structure": "a measured one from the Crystallography Open Database"}, "notes_on_the_results": {"notes": ["Elastic constants in GPa (atoms relaxed under strains of about 2%, x along a and y in the plane of a and b): C₁₁ = 534, C₁₂ = 214, C₁₃ = 158, C₃₃ = 419, C₄₄ = 196.", "A polycrystal, by Hill's mean: bulk modulus 280 GPa, shear modulus 173 GPa, Young's modulus 430 GPa, Poisson's ratio 0.24."]}, "run_times": {"this_calculation": ["The learned potential PET-OMat, finite-difference Hessian to precondition DFT's relaxation, 5 runs (6 atoms): 1 to 9 s each on 4 vCPUs (AMD EPYC), summing to 21 s.", "VASP, AM05 relaxation in a fixed cell for the elastic constants, 5 runs (6 atoms, 6,348 k-points, spin-polarised): from 85 s (1 step) to 31 min (3 steps) on 16 vCPUs, summing to 66 min.", "Together these used 18 vCPU-hours."]}}